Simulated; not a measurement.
{"formula": "PaHCl", "space_group": "R-3m", "property": "Bader charges", "method": {"name": "r²SCAN+rVV10, with Bader's analysis of the density", "program": "our DFT code", "known_error": "In our tests on over 100 crystals, our DFT code's and VASP's mean charges of an element differed by 0.01 e in the median, and by about 0.3 e at most, in perchlorates, where our DFT code's match a calculation with all the electrons."}, "notes": ["A Bader charge is not an oxidation state: in a salt it's usually smaller, and in an alloy it also counts how the atoms share the space.", "Our own script averages the atoms' charges, and gives any maximum of the density on a bond between two like atoms of a non-metal or metalloid to those atoms.", "Electrons between the atoms, as in an electride, count as an atom's unless the density has a maximum there.", "The values leave out spin–orbit coupling.", "The remaining notes are on the crystal's structure and ground state.", "Few compounds of Pa have been made, so a missing competing phase is likelier than usual.", "A partly filled 5f shell has several states in r²SCAN, and a calculation can end in one that is up to 0.1 eV per atom above the lowest, with another gap and another ranking of the magnetic orders. In our tests, r²SCAN's volumes for metals with moments on uranium, plutonium or americium ran from 6% too small to 15% too large.", "The ground state's moments on protactinium are the spins alone, without the orbital moments that spin–orbit coupling brings. The real moments on protactinium, and their order, may be quite different, and in many such metals they vanish.", "DFT can miss strong correlation in the 5f bands of protactinium, so the real states at the Fermi level may be quite different.", "Without a U, r²SCAN+rVV10 can turn an insulating oxide or halide with moments into a metal.", "r²SCAN+rVV10 can give a metal moments that are too large, or that the real one lacks, and can choose the wrong order."], "caution": "The crystal's structure or ground state is in some doubt; see the notes after the results.", "structure": {"cell": {"a": 3.41, "c": 31.467}, "sites": [["Pa", "6c", 0, 0, 0.2212], ["H", "6c", 0, 0, 0.1487], ["Cl", "6c", 0, 0, 0.3815]], "relaxed_in": "r²SCAN+rVV10", "starting_structure": "a calculated one from the Alexandria database"}, "values": {"mean_charges_e": {"Pa": 1.33, "H": -0.66, "Cl": -0.67}, "mean_basin_volumes_Å3": {"Pa": 22.1, "H": 6.1, "Cl": 24.7}}, "ground_state": {"method": "r²SCAN+rVV10", "program": "our DFT code", "energy_above_hull_meV_per_atom": 73, "magnetic_order": "ferromagnetic", "kind_of_order_is_decided_in_this_method": false}, "notes_on_the_results": {"notes": ["The remaining notes are on the crystal's structure and ground state.", "The magnetic order is undecided, since the lowest states are too close to rank with confidence."]}, "run_times": {"this_property": ["Our DFT code, r²SCAN+rVV10 single point with Bader charges (6 atoms, 1,024 k-points, spin-polarised): 20 s on 16 vCPUs (Intel Xeon)."]}}